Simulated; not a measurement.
{"property": "capture of carriers at a defect's level", "host": "bixbyite In₂O₃", "formula": "In2O3", "space_group": "Ia-3", "defect": "a vacancy of In next to a vacancy of O", "symbol": "v_In–v_O", "level": "(+2/+1)", "lies_on": "site 2 of In's 2 kinds (6 O at a mean 2.19 Å in the crystal)", "series": ["Capture at the levels of v_In–v_O in bixbyite In₂O₃", "Capture at the (+2/+1) level of v_In in bixbyite In₂O₃, alone and with a neighbouring defect", "Capture at the (+2/+1) level of v_O in bixbyite In₂O₃, alone and with a neighbouring defect"], "method": "Every value is calculated by DFT, and not measured, in our plane-wave PAW DFT code. Each is under its method's name: the screened hybrid HSE06; DD-r²SCAN, which is r²SCAN with a share of 1/ε∞ = 0.232 of unscreened exact exchange; the middle-range hybrid HISS; or plain r²SCAN, whose gap is too narrow. The cell has 160 sites, on r²SCAN's lattice, with one mean-value k-point and smooth cutoffs centred on 510 eV (HSE06 and HISS) and 540 eV (DD-r²SCAN and r²SCAN). Each charge's start came from a search of many sites, shapes and spins in r²SCAN and HSE06, on an earlier build. HSE06 relaxed those starts. To find two states that a downhill path joins, one charge's structure is then given the other charge and relaxed. Each method relaxed both states at those spins, and followed each along the line through the minima, with closed shells kept unpolarised. Lower electronic states were searched for at both minima's structures, and not at the other points. The points take a looser SCF tolerance than the default, which moved a test's energy by under 0.2 meV. Where the carrier leaves its orbital on the defect, the difference of the two curves is extended as a straight line. Levels have Kumagai and Oba's correction (Phys. Rev. B 89, 195205), and count from that method's own band edges. The ions beyond the cell are added, as a second vibration that a point charge displaces, to the relaxation energies, Huang–Rhys factors, light, barriers and cross-sections. Cross-sections follow Alkauskas, Yan and Van de Walle (Phys. Rev. B 90, 075202), on each method's anharmonic curves. All take HSE06's electron–phonon coupling with the bands within 26 meV of the edge, uncorrected for the cell's charge, and a point charge's Sommerfeld factor at HSE06's harmonic mean mass. That analysis is by our own code. There is no spin–orbit coupling, dispersion term, vibrational entropy or narrowing of the gap by vibrations.", "lab_check": {"result": "This kind missed most of the marks that were set before it was compared with measurements. Only its levels passed. The figures are HSE06's, mostly for Si, Ge and GaN, and no gate oxide or silicon nitride was checked.", "levels": "Passed in HSE06 and DD-r²SCAN, and missed in the other two. 55 of 57 were found, and missed by 0.13 eV on average (10% of the gap), and by up to 0.67. DD-r²SCAN's missed by 0.13, HISS's by 0.18 and r²SCAN's by 0.28. Differences within a host missed by 0.14 eV, which is 90% of their mean size, though those over 0.2 eV had the right sign in 93% of pairs. The only three in oxides (Ga₂O₃ and ZnO) were all about 0.4 eV too shallow (34 to 71% of their depth). HSE06's gaps of GaN and AlN are 8% too narrow, and the other hybrids' 5 to 16% too wide. Oxides' gaps may be further off.", "relaxation_energies": "Missed. 20 were too large by 0.17 eV on average (53% of the measured mean), as an offset and not a factor, and the other hybrids' were larger still. In GaN about 0.07 eV of that comes from how the measured ones are defined. Changes within a host were good to 28%, and those over 0.1 eV had the right sign in 96% of pairs. Ten phonon energies were 37% too low, largely as they leave out the ions beyond the cell.", "light": "Missed. All 16 energies were too low, by 0.45 eV on average (17%; DD-r²SCAN's missed by 12% and HISS's by 11%) and by up to 1.3 in ZnO, though changes over 0.2 eV within a host all had the right sign. Ten widths in GaN were within 11% on average, but their order was unreliable.", "cross_sections": "Missed badly. 30 of 44 got a value. The 16 that release under three times their relaxation energy were off by a median factor of 10, and by up to 10⁵. The other 14 were off by a median factor of about 6,000, and by up to 10¹⁰ or more, nearly all too low, as were all 7 at attractive centres.", "barriers": "Missed. The cross-sections' own had a value for only 11, which missed by 0.02 eV on average, or as much as their size. Of the 16 classical barriers on the curves, 8 were under 0.1 eV, and the rest were 0.12 to 2.3 eV. So a high barrier or a small cross-section here doesn't show that the real capture is slow."}, "known_error": "A random sample, of 69 levels of 25 defects, was repeated in HSE06 in a cell about twice as large, at one k-point. In gaps over 2 eV the levels moved by 0.3% of the gap on average, the relaxation energies by 1.5% of their mean and the barriers by 5% of theirs. In narrower gaps those were 1.3%, 7% and 27%, the last mostly in a few cases. Cross-sections typically moved under twofold, but at worst by over 10⁵ (in Ge). By the later, fuller set of those repeats, about one in nine distances between the minima, and one in seven Huang–Rhys factors, moved by 10% or more. Searching 26 crossings in all coordinates changed their barriers by about 20% of their mean, and lowered 5 by over 0.1 eV. In a small cell, VASP's HSE06 repeated 172 sums of the two relaxation energies to 0.3% of their mean in the wider gaps, and to 0.5% in the narrower. In one more it ended in another electronic state, and was 55% higher. A barrier that rests on an extended curve is rough. Searching 61 defects again, with three times the random moves, found a lower state at 7 of their 183 stable charges (4%).", "definitions": "Q is the mass-weighted distance along the straight line from the higher charge's minimum (x = 0) to the lower's (x = 1). A charge's relaxation energy is its energy at the other's structure above its own minimum. Its phonon energy is from the cell's curvature along Q about that minimum, and its Huang–Rhys factor counts the phonons in its relaxation. A barrier on the curves is the least classical energy at which the two states meet, with the carrier at its band's edge. Tunnelling or a crossing off the line can make a real activation energy far lower, and a repulsive centre's field adds to it. Marcus's is (released − λ)²/4λ, for the mean relaxation energy λ, where the two are within twofold. A capture is inverted if it releases more than the final charge's relaxation energy. Light's energies are vertical ones, between the level and that band's edge. They're given where they lie in the gap and both charges keep the carrier on the defect, and don't show that it glows. A width is at half height, for a Gaussian. It takes one vibration along the line for all those in the cell, and so is narrower than they would give wherever soft and stiff ones both take part. A cross-section is for direct capture by many phonons alone, into one final structure, and is the coefficient over √(3kT/m), with the density-of-states mass. It leaves out capture through excited or hydrogen-like states, other vibrations, Auger capture and light, so a real one can be far larger. The carrier is taken to be in its band, though many oxides trap holes by themselves. A host's atom between the sites, with an empty site beside it, has sometimes just swung aside by about 1 Å, with its bonds whole. A small v is a vacancy.", "notes_with_values_in_HSE06_unless_they_name_another_method": ["In this host HSE06 traps a hole with no defect, about 0.12 eV from its band's edge. So a defect binds one only by as much as its level is deeper than that.", "Some of these results are doubtful; see the notes after them."], "band_gap_eV": {"HSE06": 2.6, "DD-r²SCAN": 3.52, "HISS": 3.55, "r²SCAN": 1.67}, "level_above_valence_band_eV": {"HSE06": 1.61, "DD-r²SCAN": 2.07, "HISS": 2.1, "r²SCAN": 0.8}, "distance_between_the_minima_u½Å": {"HSE06": 3.42, "DD-r²SCAN": 3.39, "HISS": 3.41, "r²SCAN": 3.33}, "longest_move_of_an_atom_Å": {"HSE06": 0.13, "DD-r²SCAN": 0.13, "HISS": 0.14, "r²SCAN": 0.13}, "part_of_each_relaxation_energy_from_ions_beyond_the_cell_eV": 0.22, "states": [{"charge": 2, "net_spin_μB": 1, "structure_in_HSE06": "A 6-fold site of In is empty. A 4-fold site of O is empty. The two empty sites are 2.21 Å apart. Of the host's other atoms, these have drawn together: O–O from 2.96 to 1.30 Å. Of the host's other atoms, these have drawn apart: In–O from 2.23 to 3.15 Å and In–O from 2.23 to 3.17 Å.", "relaxation_energy_eV": {"HSE06": 1.41, "DD-r²SCAN": 1.49, "HISS": 1.6, "r²SCAN": 1.0}, "phonon_energy_meV": {"HSE06": 31, "DD-r²SCAN": 33, "HISS": 33, "r²SCAN": 29}, "Huang_Rhys_factor": {"HSE06": 41.0, "DD-r²SCAN": 42.0, "HISS": 45.0, "r²SCAN": 30.0}}, {"charge": 1, "net_spin_μB": 0, "structure_in_HSE06": "A 6-fold site of In is empty. A 4-fold site of O is empty. The two empty sites are 2.21 Å apart. Of the host's other atoms, these have drawn together: O–O from 2.96 to 1.46 Å. Of the host's other atoms, these have drawn apart: In–O from 2.23 to 3.07 Å and In–O from 2.23 to 3.10 Å.", "relaxation_energy_eV": {"HSE06": 1.44, "DD-r²SCAN": 1.53, "HISS": 1.61, "r²SCAN": 1.18}, "phonon_energy_meV": {"HSE06": 30, "DD-r²SCAN": 31, "HISS": 32, "r²SCAN": 29}, "Huang_Rhys_factor": {"HSE06": 44.0, "DD-r²SCAN": 45.0, "HISS": 47.0, "r²SCAN": 36.0}}], "electron_capture": {"reaction": "v_In–v_O(+2) + e⁻ → v_In–v_O(+1)", "centre": "attractive", "energy_released_eV": {"HSE06": 0.99, "DD-r²SCAN": 1.45, "HISS": 1.45, "r²SCAN": 0.87}, "barrier_on_the_curves_eV": {"HSE06": 0.04, "DD-r²SCAN": 0.0, "HISS": 0.0, "r²SCAN": 0.03}, "Marcus's_barrier_eV": {"HSE06": 0.03, "DD-r²SCAN": 0.0, "HISS": 0.0, "r²SCAN": 0.01}, "absorbed_light_that_frees_the_carrier_eV": {"HSE06": 2.4, "DD-r²SCAN": 2.94, "HISS": 3.04}, "doubts_on_the_cross_section": "The coupling along the line is very weak, as it is where symmetry forbids it, so other vibrations, or a band just past the edge, may carry the capture. An attractive centre often captures much faster through its hydrogen-like states.", "direct_multiphonon_cross_section_at_300_K_cm²": {"HSE06": 1.5e-17, "DD-r²SCAN": 6.7e-17, "HISS": 5.8e-17, "r²SCAN": 2.9e-17}, "its_range_among_the_hybrids_in_decades": 0.6, "in_HSE06": {"coupling_eV_per_u½Å": 0.0006, "coupling_taken_at": "v_In–v_O(+1)", "Sommerfeld_factor_at_300_K": 14.0, "coefficient_at_300_K_cm³_per_s": 3.7e-10, "cross_section_cm²": {"150 K": 1.9e-17, "450 K": 1.2e-17}, "its_activation_energy_near_300_K_eV": -0.01}}, "hole_capture": {"reaction": "v_In–v_O(+1) + h⁺ → v_In–v_O(+2)", "centre": "repulsive", "energy_released_eV": {"HSE06": 1.61, "DD-r²SCAN": 2.07, "HISS": 2.1, "r²SCAN": 0.8}, "barrier_rests_on_an_extended_curve_in": "HSE06 and DD-r²SCAN", "barrier_on_the_curves_eV": {"HSE06": 0.01, "DD-r²SCAN": 0.07, "HISS": 0.05, "r²SCAN": 0.02}, "Marcus's_barrier_eV": {"HSE06": 0.01, "DD-r²SCAN": 0.05, "HISS": 0.04, "r²SCAN": 0.02}, "emitted_light_eV": {"HSE06": 0.21, "DD-r²SCAN": 0.58, "HISS": 0.5}, "doubts_on_the_cross_section": "A point charge overstates the repulsion of so heavy or weakly screened a carrier.", "direct_multiphonon_cross_section_at_300_K_cm²": {"HSE06": 5.6e-21, "DD-r²SCAN": 1.1e-21, "HISS": 1.9e-21, "r²SCAN": 4.7e-21}, "its_range_among_the_hybrids_in_decades": 0.7, "in_HSE06": {"coupling_eV_per_u½Å": 0.0057, "coupling_taken_at": "v_In–v_O(+2)", "Sommerfeld_factor_at_300_K": 3.1e-06, "coefficient_at_300_K_cm³_per_s": 2.9e-14, "cross_section_cm²": {"150 K": 1.3e-22, "450 K": 3.2e-20}, "its_activation_energy_near_300_K_eV": 0.12}}, "agreement_between_methods": {"the_level_lies": {"in the gap's upper half": "HSE06, DD-r²SCAN and HISS", "in the gap's lower half": "r²SCAN"}, "the_lower_barrier_on_the_curves_is": {"neither, within 0.05 eV or both too high": "HSE06, HISS and r²SCAN", "the electron's": "DD-r²SCAN"}, "the_electron's_capture_is": {"not inverted": "HSE06, DD-r²SCAN, HISS and r²SCAN"}, "the_hole's_capture_is": {"inverted": "HSE06, DD-r²SCAN and HISS", "not inverted": "r²SCAN"}, "range_of_λ_among_the_hybrids_as_percent_of_its_mean": 12}, "atoms_in_HSE06": {"orbital_that_takes_the_carrier": "By Löwdin's projections at x = 0.5 and one k-point, which can make like atoms differ, it has 44% on O2 (mostly p) and 43% on O1 (mostly p), and 2% on the half of the atoms that is furthest from the defect.", "bonds_and_near_distances_that_change_most_Å_from_+2_to_+1": ["In7–O2 2.517 → 2.303", "In5–O2 2.471 → 2.270", "In4–O1 2.448 → 2.251", "In6–O1 2.514 → 2.320", "O3–O2 3.916 → 4.104", "O4–O1 3.922 → 4.094", "O2–O1 1.299 → 1.464", "O5–O1 3.632 → 3.763", "O9–In6 2.155 → 2.222"], "shortest_distances_between_a_vacancy's_neighbours_Å": ["O–O 1.30 → 1.46 (2.96 in the perfect crystal)", "O–O 3.04 → 3.07 (2.83 in the perfect crystal)", "O–O 3.06 → 3.09 (2.81 in the perfect crystal)", "O–O 3.21 → 3.32 (2.81 in the perfect crystal)", "O–O 3.23 → 3.34 (2.81 in the perfect crystal)", "O–O 3.54 → 3.65 (3.30 in the perfect crystal)"], "columns": "atom | place at x = 0, in Å from the defect's middle | move to x = 1, in Å | moments at x = 0 and 1, in μB | Bader charges likewise", "nearest_atoms": ["O1 | 0.30 -2.14 1.09 | -0.07 -0.08 0.04 | 0.46 0.00 | -0.40 -0.71", "O2 | 1.26 -2.15 0.21 | 0.07 -0.09 -0.06 | 0.47 0.00 | -0.40 -0.71", "O3 | -0.52 0.80 2.08 | -0.01 0.07 0.02 | 0.01 0.00 | -1.26 -1.26", "O4 | 2.02 0.80 -0.85 | 0.02 0.07 -0.01 | 0.01 0.00 | -1.27 -1.27", "In1 | -1.83 -0.82 -2.35 | 0.01 0.00 0.00 | 0.00 0.00 | 1.91 1.91", "In2 | 0.60 1.88 -1.86 | 0.00 0.03 -0.01 | 0.00 0.00 | 1.93 1.93", "In3 | -1.76 1.93 0.85 | 0.00 0.03 -0.01 | 0.00 0.00 | 1.92 1.91", "O5 | 2.53 0.53 2.13 | 0.01 0.04 0.02 | 0.00 0.00 | -1.27 -1.27", "O6 | -0.33 0.43 -3.16 | 0.00 0.01 0.00 | 0.00 0.00 | -1.29 -1.29", "O7 | -0.34 3.02 -0.31 | 0.00 0.02 -0.01 | 0.00 0.00 | -1.29 -1.30", "O8 | -2.60 -1.71 -0.66 | -0.01 -0.01 -0.01 | 0.00 0.00 | -1.30 -1.31", "In4 | -1.79 -3.31 0.59 | 0.11 0.03 0.00 | 0.01 0.00 | 1.97 1.97", "In5 | 3.37 -3.32 0.73 | -0.12 0.04 0.01 | 0.00 0.00 | 1.97 1.97", "In6 | 0.54 -3.35 3.29 | -0.03 0.05 -0.12 | 0.00 0.00 | 1.97 1.97", "In7 | 1.04 -3.39 -1.97 | 0.03 0.05 0.12 | 0.00 0.00 | 1.97 1.97", "O9 | -0.34 -4.62 4.78 | 0.01 0.02 -0.03 | 0.00 0.00 | -1.31 -1.31"]}, "curves_in_HSE06": {"columns": "x | Q in u½Å | the cell's energy in eV above its own minimum, of v_In–v_O(+2) | of v_In–v_O(+1). Brackets mark a point that the curve leaves out, as one charge's electrons are changing their state there or before it, and a dash one that wasn't obtained.", "points": ["-1.25 | -4.29 | 2.478 | –", "-0.95 | -3.24 | 1.423 | (3.449)", "-0.64 | -2.20 | 0.620 | (2.667)", "-0.33 | -1.13 | 0.154 | (1.944)", "0.00 | 0.00 | 0.000 | 1.220", "0.25 | 0.86 | 0.082 | 0.701", "0.50 | 1.71 | 0.318 | 0.313", "0.75 | 2.57 | 0.693 | 0.079", "1.00 | 3.42 | 1.185 | 0.000", "1.33 | 4.57 | (1.855) | 0.145", "1.68 | 5.75 | – | 0.609", "2.02 | 6.91 | – | 1.413", "2.37 | 8.10 | – | 2.616"]}, "host_crystal": {"primitive_cell_Å": ["5.0785 5.0785 5.0785", "5.0785 -5.0785 -5.0785", "-5.0785 5.0785 -5.0785"], "supercell_matrix": [[-1, 1, 0], [-1, -1, -2], [-1, -2, -1]], "nearest_image_Å": 14.4, "means_over_directions_in_r²SCAN": {"optical_permittivity": 4.31, "static_permittivity": 10.5, "mean_longitudinal_optical_phonon_meV": 70}, "masses_of_one_band_and_valley_in_HSE06": {"electron": {"density_of_states": 0.22, "harmonic_mean": 0.22}, "hole": {"density_of_states": 5.0, "harmonic_mean": 4.4}}}, "notes_on_the_results": {"notes_with_values_in_HSE06_unless_they_name_another_method": ["v_In–v_O(+1) is never the lowest charge (a negative U), by at least 0.12 eV: +2 and -1 are equal at 1.49 eV from the valence band's edge.", "At the other charge's structure v_In–v_O(+1) has a lower electronic state than the one whose values are given: by 0.14 eV in HSE06 (net spin 0 μB) and 0.09 eV in r²SCAN (net spin 0.1 μB)."]}, "run_times": ["HSE06 relaxation and search for lower electronic states in our DFT code, 3 runs (158 atoms): 21 to 29 s each on one H100.", "HSE06 in our DFT code: both charges' relaxations, the points of both curves, and the searches for lower electronic states (158 atoms): 218 s on one H100.", "HSE06 relaxation of the perfect supercell, and band edges in the primitive cell, in our DFT code (160 atoms): 18 s on one H200.", "HSE06 electron–phonon couplings with the band edges in our DFT code (158 atoms): 235 s on one H100.", "DD-r²SCAN in our DFT code: both charges' relaxations, the points of both curves, and the searches for lower electronic states (158 atoms): 309 s on one H100.", "DD-r²SCAN relaxation of the perfect supercell, and band edges in the primitive cell, in our DFT code (160 atoms): 17 s on one H100.", "HISS in our DFT code: both charges' relaxations, the points of both curves, and the searches for lower electronic states (158 atoms): 287 s on one H100.", "HISS relaxation of the perfect supercell, and band edges in the primitive cell, in our DFT code (160 atoms): 38 s on one H200.", "r²SCAN in our DFT code: both charges' relaxations, the points of both curves, and the searches for lower electronic states (158 atoms): 1,484 s on 32 vCPUs (AMD EPYC 9755).", "r²SCAN relaxation of the perfect supercell, and band edges in the primitive cell, in our DFT code (160 atoms): 28 s on 32 vCPUs (AMD EPYC)."]}